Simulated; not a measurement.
{"formula": "HfNiGa4", "space_group": "Cmcm", "property": "orbital make-up of the electronic states", "method": {"name": "r²SCAN, with Löwdin's projections of the states", "program": "our DFT code", "known_error": "In our tests on 61 crystals, our DFT code and VASP agreed within 0.05 eV on a centre and 1 point on a share nine times in ten, but another choice of orbitals often changes a share by 10 to 60% of itself, and typically moves a centre by 0.1 eV, or by 0.3 for an early metal's d and 0.7 for a metal's p."}, "notes": ["Our DFT code projects the states on free atoms' orbitals, made orthogonal by Löwdin's method, and our own script averages over energy, so counts and shares are approximate.", "A shell's centre is the mean energy of the middle 80% of its filled states, over all its element's atoms, and its marks are the means around their 10% and 90% points. Its count includes its share of the bonds, so a formally empty shell has one too.", "Energies are from the Fermi level, and states are counted down to −12 eV, or −17 for Hf 5d, Ga 4s and Ga 4p. A shell may have gaps between its marks, so its centre is a mean and needn't be a level. Weight in a distant band can pull a mark far out, and the centre too.", "Densities of states are of both spins, and are converged to about 5%, except beside narrow peaks and in dips. Those at the Fermi level are averaged over about 0.1 eV, so beside a steep edge they take in its tail.", "The rest of the states lies in shells that aren't named, such as most elements' outer s, or in no orbital, as between the atoms. Most metals' empty p shells aren't projected on, so their neighbours' counts and shares take in part of that weight.", "These states are calculated without spin–orbit coupling, which would split Hf 5d."], "values": {"filled_shells": {"Hf 5d": {"electrons_per_atom": 3.1, "centre_eV": -2.98, "lower_mark_eV": -7.4, "upper_mark_eV": -0.5}, "Ni 3d": {"electrons_per_atom": 8.9, "centre_eV": -2.82, "lower_mark_eV": -4.2, "upper_mark_eV": -1.6}, "Ga 4s": {"electrons_per_atom": 1.0, "centre_eV": -7.29, "lower_mark_eV": -11.1, "upper_mark_eV": -2.7}, "Ga 4p": {"electrons_per_atom": 2.2, "centre_eV": -4.58, "lower_mark_eV": -9.5, "upper_mark_eV": -1.3}}, "states_at_the_fermi_level_per_eV_per_atom": 0.32, "mean_states_per_eV_per_atom_in_ranges_from_the_fermi_level": {"−1.5 to 0 eV": 0.3, "−0.3 to 0 eV": 0.24, "0 to 0.3 eV": 0.42, "0 to 1.5 eV": 0.47}, "shares_at_the_fermi_level_percent": {"Hf 5d": 36, "Ga 4p": 26, "Ni 3d": 19, "Ga 4s": 13, "the rest": 6}, "states_at_the_fermi_level_per_eV_per_atom_of_its_element": {"Hf 5d": 0.69, "Ni 3d": 0.36, "Ga 4s": 0.064, "Ga 4p": 0.13}}, "structure": {"cell": {"a": 3.911, "b": 14.631, "c": 6.512}, "sites": [["Hf", "4c", 0, 0.3811, 0.25], ["Ni", "4c", 0, 0.7251, 0.25], ["Ga", "4a", 0, 0, 0], ["Ga", "4c", 0, 0.5667, 0.25], ["Ga", "8f", 0, 0.1833, 0.0479]], "relaxed_in": "r²SCAN", "starting_structure": "a calculated one from the Alexandria database"}, "ground_state": {"method": "r²SCAN", "program": "our DFT code", "energy_above_hull_meV_per_atom": 103, "magnetic_order": "none"}, "notes_on_the_results": {"notes": ["Within 1.5 eV of the Fermi level the density of states, per eV and atom and averaged over about 0.1 eV, is highest (0.57) at the upper end of that range. Within 1.5 eV of the Fermi level it is lowest (0.22) at −0.20 eV."]}, "run_times": {"this_property": ["Our DFT code, r²SCAN single point with density of states (12 atoms, 486 k-points, 2,890-point k-mesh for the density of states): 1.8 min on 16 vCPUs (Intel Xeon)."]}}